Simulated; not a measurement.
{"what": "One He atom of 15 eV hits bare W(100), along the normal, as an ion from a plasma would", "aimed_at": "point 23 of an evenly scattered sequence", "series": "Other records change one of the energy, the projectile, the angle, the aim and the surface.", "method": "Born–Oppenheimer dynamics on r²SCAN forces from plane-wave PAW DFT in VASP, at a cutoff of 400 eV, with the PAW files W_sv_GW and He_GW, one k-point off Γ, Gaussian smearing of 0.2 eV and no dipole correction. Our script moved the atoms by velocity Verlet, with a varying time step. The slab was relaxed in r²SCAN, to forces of 0.04 eV/Å, and starts at rest, with no thermal or zero-point motion. The He arrives as a neutral atom with 15 eV far from the surface, and stands for an ion that has been neutralised on its way in. The atoms at the slab's back are on weak springs, with friction and a mass of at least 16 daltons, so that they take up the shock as a deep solid would. Atoms over 3.6 Å to the side of the first contact have a weaker friction, which takes up what would have spread sideways, unless the projectile has touched them or they're off their sites. Spin-polarised states are tried as atoms come loose, but only for H and for those with two or more unpaired electrons when free, and not always for fast ones, which can be taken out from 1 Å beyond a bond's length. If a trial's state is lower, and the atom or group that gains the moment is loose, that gets the difference back as motion, having been pulled back by too high a state. Otherwise the difference is lost. Whatever comes clear of the slab is taken out of the cell, and its energy is corrected for the rest of its way by calculating it and the slab apart. The run ends 60 fs after the last atom had 1 eV or was on its way out, or at a limit of time or steps. It goes on for up to 510 fs after the hardest collision while a halogen, or a projectile heavier than He, is driven in and most of the energy is potential, since it may then rebound. If a bond has changed, an atom other than H is over 2 Å from its place, or the slab has gained or lost an atom, it's then relaxed with its back held, which is a sudden quench.", "surface": "The slab was cut from the bulk crystal, with 7 atomic layers. The lowest 2 are held at the bulk's places. The cell is narrower than the usual one, in which the electrons converged too slowly. That should matter little, since He of this energy hardly moves W. For this impact it was thickened by 1.6 Å of its crystal. The cell is W₆₄, over 80 Å², and 11.1 Å thick. Here only 8 atoms count as its back, and the rest are free. In r²SCAN its top layer relaxed into the c(2×2) zigzag, with its atoms 0.28 Å to either side of their ideal places.", "known_errors": "This is one trajectory, and no yield or mean. The first collision changes smoothly with the aim and the energy, but what leaves and what damage stays can change wholly with a shift of a few tenths of an Å, as a real surface's vibrations would bring. The surface is undamaged, where one under a plasma is soon disordered. The electrons stay in their ground state, so an ion's neutralisation energy and any heating of the electrons are left out. Along the part of its path that lies no more than 1 Å outside the slab, Lindhard and Scharff's formula puts the projectile's loss to them at 1.3 eV (9% of its energy), which is only a rough guide for so slow an atom. The usual cells' sizes and frictions were tested with the learned potential NEP89 and a ZBL repulsion, on 780 impacts of Ar at 25 to 75 eV on 13 surfaces, against cells of about 800 to 1,500 atoms, which for the amorphous ones were wider but no deeper. The projectile's fate was the same in 97%, and the energy that it kept differed by a mean 0.4% of the impact's. Where either cell lost an atom off its top, both lost as many in about 70%. The counts of broken bonds differed by 28% of their mean. In r²SCAN this method passed our check against measured scattering and trapping of noble gases on Pt and W, which doesn't test damage or sputtering. For Xe of 4 to 14 eV on Pt(111), the 89 of 96 trajectories that left at the measured angles lost a mean 47% of their energy, against 53% measured at 800 K (Rettner, Barker and Bethune, Phys. Rev. Lett. 67, 2183 (1991), read off a later replot). Their mean error was 11% of the loss, and 34% of its larger changes, of which 94% had the right sign. That met the mark that we had set beforehand. Of He atoms of 8, 15 and 25 eV on W(100), in a narrower cell of 64 atoms with the c(2×2) reconstruction, 0 of 32, 4 of 32, 9 of 32 weren't reflected, which a thin slab and a short run overstate, against 1%, 6%, 20% measured (van Gorkum and Kornelsen, Radiat. Eff. 52, 25 (1980)). That met the mark that we had set beforehand.", "depths": "Depths count down from the host's top, which is the highest atom of its own elements in the slab at rest, outside any loose molecule, and are negative above that. Bonds are judged by distance.", "first_atoms_near_the_line_of_flight_in_r²SCAN": [{"atom": "W", "depth_Å": 0.0, "off_the_line_by_Å": 1.86, "bonded_to": "9 W", "its_shortest_bond_Å": 2.49, "Bader_charge_e": -0.11}, {"atom": "W", "depth_Å": 0.0, "off_the_line_by_Å": 1.99, "bonded_to": "9 W", "its_shortest_bond_Å": 2.49, "Bader_charge_e": -0.11}, {"atom": "W", "depth_Å": 1.5, "off_the_line_by_Å": 0.86, "bonded_to": "13 W", "its_shortest_bond_Å": 2.49, "Bader_charge_e": 0.07}, {"atom": "W", "depth_Å": 3.1, "off_the_line_by_Å": 1.74, "bonded_to": "14 W", "its_shortest_bond_Å": 2.71, "Bader_charge_e": 0.02}], "outcome_in_r²SCAN": "The He is reflected, and keeps 11.31 eV (75.4% of its energy). Nothing else leaves within 125 fs. No bond is left broken or new.", "the_trajectory_in_r²SCAN": {"fs": 125, "steps": 114, "the_projectile's_greatest_depth_Å": 1.23, "its_closest_approaches_Å": {"W": 1.15}, "what_came_clear": [{"what": "He", "through": "the top", "clear_after_fs": 60, "kinetic_energy_far_away_eV": 11.31, "degrees_from_the_normal": 37, "turned_by_degrees": 143, "cost_of_the_rest_of_its_way_when_taken_out_eV": -0.01}], "greatest_kinetic_energy_of_one_of_the_slab's_atoms_eV": {"W": {"in_the_trajectory": 1.41, "from_a_head-on_collision_of_two_free_atoms": 1.25}}, "where_the_energy_is_at_the_end_eV": {"the_motion_of_all_that_left": 11.31, "the_motion_of_all_that_stayed": 1.94, "potential_energy": 1.43, "taken_up_by_friction": 0.23, "lost_in_changes_of_electronic_state": 0.04, "lost_by_the_total's_error": 0.05}, "some_steps": {"columns": ["fs", "the projectile's depth, Å", "its kinetic energy, eV", "its nearest atom, Å", "the slab's kinetic energy, eV", "the potential energy, eV"], "rows": [[0.5, -2.97, 14.93, "W 3.50", 0.0, 0.07], [2.9, -2.32, 14.77, "W 2.97", 0.0, 0.22], [5.4, -1.67, 14.39, "W 2.50", 0.0, 0.6], [7.8, -1.02, 13.6, "W 2.12", 0.0, 1.39], [10.4, -0.38, 12.01, "W 1.89", 0.0, 2.98], [13.3, 0.27, 9.47, "W 1.53", 0.02, 5.51], [17.4, 0.9, 6.37, "W 1.35", 0.29, 8.33], [20.8, 1.14, 6.1, "W 1.37", 0.49, 8.33], [22.8, 1.22, 0.26, "W 1.15", 0.75, 14.08], [30.5, 0.98, 3.89, "W 1.30", 1.97, 9.26], [41.7, -0.49, 9.17, "W 1.97", 2.69, 3.18], [50.5, -1.98, 10.99, "W 2.24", 1.97, 2.05], [58.9, -3.54, 11.3, "W 3.69", 1.28, 2.38], [101.2, null, null, null, 1.21, 2.23]]}}, "the_hardest_collision": {"about": "The step with the greatest force on the projectile, before anything had left. Its potential energy counts from the slab at rest and the projectile far away, and is a single point in each method on r²SCAN's structures. ", "fs": 22.8, "depth_Å": 1.22, "nearest_atom": "W", "distance_Å": 1.15, "r²SCAN_force_eV_per_Å": 45.6, "the_projectile's_kinetic_energy_eV": 0.26, "potential_energy_eV": {"r²SCAN": 14.08, "r²SCAN+rVV10": 14.02, "PBEsol": 13.54, "RPBE": 14.5}, "the_methods'_spread": "0.96 eV, which is 6% of the impact's energy", "potential_energy_in_tests_eV": {"r²SCAN with a cutoff of 600 eV": 13.95}}, "starting_structure": {"about": "36 atoms at and beneath the first contact, relaxed in r²SCAN. All places are in Cartesian Å, with x and y from the aim, and z from the host's top. The line of flight crosses x = y = 0 at z = 2.00.", "cell": [[0.0, 8.942, 0.0], [-8.942, -4.471, 0.0], [0.0, 0.0, 25.1]], "atoms": ["W 1.62 -0.91 0.00", "W -0.64 1.88 0.00", "W -0.64 -2.59 0.00", "W -2.85 -0.91 0.00", "W 1.62 3.56 0.00", "W 3.83 1.89 0.00", "W -2.85 3.56 0.00", "W 3.83 -2.59 0.00", "W -0.63 -0.59 -1.50", "W 1.61 1.57 -1.50", "W -2.86 1.57 -1.50", "W 1.61 -2.90 -1.50", "W 3.84 -0.59 -1.50", "W -0.63 3.88 -1.50", "W -2.86 -2.90 -1.50", "W -5.10 -0.59 -1.50", "W 1.61 -0.64 -3.10", "W -0.62 1.62 -3.10", "W -0.62 -2.85 -3.10", "W -2.86 -0.64 -3.10", "W 1.61 3.83 -3.10", "W 3.85 1.62 -3.10", "W -2.86 3.83 -3.10", "W 3.85 -2.85 -3.10", "W -0.62 -0.62 -4.66", "W 1.62 1.61 -4.66", "W -2.85 1.61 -4.66", "W 1.62 -2.86 -4.66", "W -0.62 3.85 -4.66", "W 3.85 -0.62 -4.66", "W -2.85 -2.86 -4.66", "W -5.09 -0.62 -4.66", "W -0.62 1.61 -6.27", "W 1.62 -0.63 -6.27", "W -2.85 -0.63 -6.27", "W -0.62 -2.86 -6.27"]}, "run_times": ["r²SCAN relaxation in VASP, 3 runs (64 atoms): 2,251 to 3,655 s each on 32 vCPUs (AMD EPYC).", "single points of a free atom or molecule in VASP, in several spin states (r²SCAN), 2 runs (1 atoms): 33 to 42 s each on 16 vCPUs (AMD EPYC).", "a leg of a r²SCAN trajectory in VASP, 2 runs (65 atoms): 4,454 to 12,091 s each on 32 vCPUs (AMD EPYC).", "single points in VASP (r²SCAN, r²SCAN+rVV10, PBEsol, RPBE), 2 runs (64 to 65 atoms): 868 to 1,292 s each on 32 vCPUs (AMD EPYC, Intel Xeon).", "single points of a free atom or molecule in VASP, in several spin states (r²SCAN, r²SCAN+rVV10, PBEsol, RPBE) (1 atoms): 79 s on 16 vCPUs (AMD EPYC).", "r²SCAN single point in VASP, with Bader's charges by critic2 (64 atoms): 726 s on 32 vCPUs (Intel Xeon).", "single point in VASP (r²SCAN), 2 runs (64 to 65 atoms): 998 to 1,729 s each on 32 vCPUs (AMD EPYC)."]}